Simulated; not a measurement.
{"formula": "Pt2AuSn6", "space_group": "P-31m", "property": "relaxed structure and formation energy", "method": {"name": "r²SCAN", "program": "dft", "known_error": "On alloys and other crystals with few anions or none in our tests, it missed measured formation enthalpies by 0.05 eV per atom and volumes by 1.5% on average. Its competing phases and elements may have used any of our builds. Put on one zero, their energies agreed within 0.13 meV per atom in nine of ten, but about one magnetic run in fifty ended in another state."}, "notes": ["The values with spin–orbit coupling rest on a further run, with no atom moved. All the others leave it out.", "The hull is built from a list of measured and predicted phases of these elements, in the same method. Most of those were relaxed by a learned potential and then loosely by DFT, which in a few left the potential's cell as it was.", "In our tests the cohesive energies of 22 transition metals missed by 0.4 eV per atom on average, and a compound carries its elements' errors in proportion.", "The states at the Fermi level are averaged over about 0.1 eV.", "The formation energy is relative to fcc Pt, fcc Au and grey Sn.", "Our list of phases has no other structure of this formula, so none was compared.", "r²SCAN puts grey tin, the reference for Sn, about 0.1 eV per atom too far below white tin, the metal (against the real difference in Mehl et al., arXiv:2010.07168). So a metal's formation energy can be about 0.1 eV too high for each Sn atom, as our fit to measured intermetallics also finds, with a wide scatter. That changes its energy above the hull only where elemental Sn is a competing phase."], "structure": {"cell": {"a": 6.763, "c": 5.678}, "sites": [["Pt", "2c", "1/3", "2/3", 0], ["Au", "1b", 0, 0, 0.5], ["Sn", "6k", 0.3714, 0, 0.2813]], "relaxed_in": "r²SCAN", "before_relaxation": {"source": "a calculated one from the Alexandria database", "space_group": "P-31m", "cell": {"a": 6.958, "c": 5.497}, "sites": [["Pt", "2c", "1/3", "2/3", 0], ["Au", "1b", 0, 0, 0.5], ["Sn", "6k", 0.3683, 0, 0.2805]]}}, "values": {"formation_energy_eV_per_atom": -0.263, "energy_above_hull_meV_per_atom": 61, "cohesive_energy_eV_per_atom": 4.08, "band_gap_eV": 0.0, "states_at_fermi_level_per_eV_per_atom": 0.43, "unenhanced_sommerfeld_coefficient_mJ_per_K2_per_mol_of_atoms": 1.0, "density_g_per_cm3": 9.59, "volume_Å3_per_atom": 24.99, "magnetic_order": "none", "formation_energy_with_spin_orbit_eV_per_atom": -0.258, "band_gap_with_spin_orbit_eV": 0.0, "states_at_fermi_level_with_spin_orbit_per_eV_per_atom": 0.41, "dimensions_of_bonding": 3, "is_polar": false, "nearest_neighbours_Å": {"Pt–Sn": 2.67, "Au–Sn": 2.8}, "neighbours": {"Pt": "6 Sn at 2.67 Å [octahedron, angles 86 to 99°]", "Au": "6 Sn at 2.80 Å [octahedron, angles 78 to 102°]", "Sn": "2 Pt at 2.67 Å, 1 Au at 2.80 Å and 1 Sn at 3.03 Å"}, "shortest_distances_of_other_pairs_Å": {"Pt–Pt": 3.9}, "lowest_mixture_of_other_formulas": [{"formula": "PtSn2", "space_group": "Fm-3m", "share_of_atoms": 0.667, "formation_energy_eV_per_atom": -0.438, "structure_is_from": "the Materials Project"}, {"formula": "Au2Sn3", "space_group": "Pnma", "share_of_atoms": 0.278, "formation_energy_eV_per_atom": -0.115, "structure_is_from": "our own calculations"}, {"formula": "Sn", "share_of_atoms": 0.056}], "energy_above_that_mixture_meV_per_atom": 61}, "notes_on_the_results": {"notes": ["DFT reaches this structure both by itself and after a learned potential has taken the relaxation's first steps. No distortion of lower symmetry was looked for, except any that an order of spins or orbitals brings, so the crystal may be unstable against one.", "No lower state came from starting with parallel spins."]}, "run_times": {"relaxation_and_ground_state": ["The learned potential PET-MAD, first guess at the structure, which DFT may not use (9 atoms): 15 s on 4 vCPUs (Intel Xeon).", "r²SCAN single point, 6 runs (9 atoms): from 14 s (80 k-points, spin-polarised) to 48 s (576 k-points) on 4 vCPUs (Intel Xeon), summing to 2.5 min.", "r²SCAN relaxation, 2 runs (9 atoms, 252 k-points, 6 steps): 7 to 28 s each on 16 vCPUs.", "r²SCAN relaxation (9 atoms, 80 k-points, 5 steps): 15 s on 4 vCPUs (Intel Xeon).", "r²SCAN single point with band energies (9 atoms, 252 k-points, bands at 138 k-points): 14 s on 16 vCPUs (Intel Xeon).", "r²SCAN single point with density of states (9 atoms, 96 k-points, 768-point k-mesh for the density of states): 23 s on 4 vCPUs (Intel Xeon).", "r²SCAN+SOC single point with density of states (9 atoms, 96 k-points, 768-point k-mesh for the density of states): 25 s on 16 vCPUs (Intel Xeon).", "Together these used 33 vCPU-minutes."]}}